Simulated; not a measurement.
{"formula": "CoRuZnSn", "space_group": "F-43m", "property": "orbital make-up of the electronic states", "method": {"name": "r²SCAN, with Löwdin's projections of the states", "program": "our DFT code", "known_error": "In our tests on 61 crystals, our DFT code and VASP agreed within 0.05 eV on a centre and 1 point on a share nine times in ten, but another choice of orbitals often changes a share by 10 to 60% of itself, and typically moves a centre by 0.1 eV, or by 0.3 for an early metal's d and 0.7 for a metal's p."}, "notes": ["Our DFT code projects the states on free atoms' orbitals, made orthogonal by Löwdin's method, and our own script averages over energy, so counts and shares are approximate.", "A shell's centre is the mean energy of the middle 80% of its filled states, over all its element's atoms, and its marks are the means around their 10% and 90% points. Its count includes its share of the bonds, so a formally empty shell has one too.", "In our tests against measurement (in arXiv:1505.05245 and arXiv:2007.11150), r²SCAN put the d states of Zn and Cd 1.6 to 3.2 eV too high.", "Energies are from the Fermi level, and states are counted down to −12 eV, or −17 for Zn 3d, Sn 5s and Sn 5p. A shell may have gaps between its marks, so its centre is a mean and needn't be a level. Weight in a distant band can pull a mark far out, and the centre too.", "Densities of states are of both spins, and are converged to about 5%, except beside narrow peaks and in dips. Those at the Fermi level are averaged over about 0.1 eV, so beside a steep edge they take in its tail.", "The rest of the states lies in shells that aren't named, such as most elements' outer s, or in no orbital, as between the atoms. Most metals' empty p shells aren't projected on, so their neighbours' counts and shares take in part of that weight.", "These states are calculated without spin–orbit coupling, which would split Sn 5p.", "The remaining notes are on the crystal's structure and ground state.", "r²SCAN puts the magnetic metals Cr, Fe and Co too low in energy beside many of their compounds, so one that has been made can seem unstable, most of all where that element is among its competing phases."], "caution": "The crystal's structure or ground state is in some doubt; see the notes after the results.", "structure": {"cell": {"a": 6.116}, "sites": [["Co", "4a", 0, 0, 0], ["Ru", "4b", 0.5, 0.5, 0.5], ["Zn", "4c", 0.25, 0.25, 0.25], ["Sn", "4d", 0.75, 0.75, 0.75]], "relaxed_in": "r²SCAN", "starting_structure": "a calculated one from the Open Quantum Materials Database"}, "values": {"filled_shells": {"Co 3d": {"electrons_per_atom": 8.0, "centre_eV": -1.83, "lower_mark_eV": -3.6, "upper_mark_eV": -0.7}, "Ru 4d": {"electrons_per_atom": 7.9, "centre_eV": -2.17, "lower_mark_eV": -5.1, "upper_mark_eV": -0.8}, "Zn 3d": {"electrons_per_atom": 10.0, "centre_eV": -7.41, "lower_mark_eV": -7.6, "upper_mark_eV": -6.8}, "Sn 5s": {"electrons_per_atom": 1.3, "centre_eV": -8.7, "lower_mark_eV": -10.3, "upper_mark_eV": -5.0}, "Sn 5p": {"electrons_per_atom": 3.0, "centre_eV": -4.29, "lower_mark_eV": -7.1, "upper_mark_eV": -1.7}}, "states_at_the_fermi_level_per_eV_per_atom": 0.27, "mean_states_per_eV_per_atom_in_ranges_from_the_fermi_level": {"−1.5 to 0 eV": 1.21, "−0.3 to 0 eV": 0.32, "0 to 0.3 eV": 0.25, "0 to 1.5 eV": 0.42}, "shares_at_the_fermi_level_percent": {"Ru 4d": 36, "Co 3d": 33, "Sn 5p": 15, "Sn 5s": 2, "Zn 3d": 1, "the rest": 14}, "states_at_the_fermi_level_per_eV_per_atom_of_its_element": {"Co 3d": 0.35, "Ru 4d": 0.39, "Zn 3d": 0.013, "Sn 5s": 0.017, "Sn 5p": 0.16}}, "ground_state": {"method": "r²SCAN", "program": "our DFT code", "energy_above_hull_meV_per_atom": 127, "magnetic_order": "antiferromagnetic"}, "notes_on_the_results": {"notes": ["Within 1.5 eV of the Fermi level the density of states, per eV and atom and averaged over about 0.1 eV, is highest (1.94) at the lower end of that range. Within 1.5 eV of the Fermi level it is lowest (0.24) at +1.40 eV.", "The remaining notes are on the crystal's structure and ground state.", "Only some starts reach its moments, and DFT often gives such a metal moments that the real one lacks, so this one's may not be real."]}, "run_times": {"this_property": ["Our DFT code, r²SCAN single point with density of states (8 atoms, 10×10×10 k-mesh, 18×18×18 k-mesh for the density of states, spin-polarised): 60 s on 16 vCPUs (AMD EPYC)."]}}